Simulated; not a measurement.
{"formula": "Ba5Sr2Zn", "space_group": "Pbam", "property": "Bader charges", "method": {"name": "r²SCAN, with Bader's analysis of the density", "program": "our DFT code", "known_error": "In our tests on over 100 crystals, our DFT code's and VASP's mean charges of an element differed by 0.01 e in the median, and by about 0.3 e at most, in perchlorates, where our DFT code's match a calculation with all the electrons."}, "notes": ["Sites are numbered by element in the order of the structure's list, and are given only where an element's atoms differ by 0.05 e or more.", "A Bader charge is not an oxidation state: in a salt it's usually smaller, and in an alloy it also counts how the atoms share the space.", "Our own script averages the atoms' charges, and gives any maximum of the density on a bond between two like atoms of a non-metal or metalloid to those atoms.", "Electrons between the atoms, as in an electride, count as an atom's unless the density has a maximum there.", "The remaining notes are on the crystal's structure and ground state.", "r²SCAN can give a metal moments that are too large, or that the real one lacks, and can choose the wrong order."], "caution": "The crystal's structure or ground state is in some doubt; see the notes after the results.", "structure": {"cell": {"a": 10.561, "b": 19.533, "c": 4.292}, "sites": [["Ba", "2a", 0, 0, 0], ["Ba", "4g", 0.0035, 0.2218, 0], ["Ba", "4h", 0.1865, 0.3979, 0.5], ["Sr", "4h", 0.1828, 0.6017, 0.5], ["Zn", "2c", 0, 0.5, 0]], "relaxed_in": "r²SCAN", "starting_structure": "a calculated one from the Alexandria database"}, "values": {"mean_charges_e": {"Ba": 0.26, "Sr": 0.38, "Zn": -1.91}, "charges_of_unlike_sites_e": {"Ba1": 0.16, "Ba2": 0.21, "Ba3": 0.37}, "mean_basin_volumes_Å3": {"Ba": 57.2, "Sr": 49.1, "Zn": 54.4}, "electrons_outside_the_atoms_per_formula_unit": 0.17}, "ground_state": {"method": "r²SCAN", "program": "our DFT code", "energy_above_hull_meV_per_atom": 40, "magnetic_order": "ferrimagnetic", "kind_of_order_is_decided_in_this_method": false}, "notes_on_the_results": {"notes": ["The density has maxima away from the nuclei, whose 0.17 electrons per formula unit belong to no atom.", "The remaining notes are on the crystal's structure and ground state.", "The magnetic order is undecided, since a rougher run with opposed spins, which are slight within the atomic spheres, ended near or below parallel spins and wasn't followed up.", "A distortion to a lower symmetry shifts atoms by up to 0.06 Å, which is averaged out in the structure that is given."]}, "run_times": {"this_property": ["Our DFT code, r²SCAN single point with Bader charges, with its SCF unconverged (32 atoms, 54 k-points, spin-polarised): 78 min on 16 vCPUs (Intel Xeon).", "Our DFT code, r²SCAN single point with Bader charges (32 atoms, 54 k-points, spin-polarised): 47 min on 32 vCPUs (Intel Xeon).", "Together these used 46 vCPU-hours."]}}